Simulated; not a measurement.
{"formula": "Ca4MgS5", "space_group": "Immm", "property": "spin–orbit splittings at the band edges", "method": {"name": "r²SCAN with spin–orbit coupling", "program": "dft", "known_error": "In our tests on 11 semiconductors with no atom heavier than tellurium, r²SCAN's split-off energies were typically 5% under the measured ones (in Carrier and Wei, arXiv:cond-mat/0403409), while its gaps are usually too narrow, and its spin splittings have had only one test against measurement (Sakano et al., arXiv:1205.3005)."}, "notes": ["The bands, and so the gap, were made self-consistent with spin–orbit coupling, with no atom moved.", "The crystal has an inversion, which with time reversal keeps every level twofold, so no band's spins are split.", "Coordinates of k are in the reciprocal axes of the conventional cell.", "The remaining notes are on the crystal's structure and ground state.", "The gap in r²SCAN is typically 20 to 30% too narrow, by our tests."], "values": {"r²SCAN_gap_without_the_coupling_eV": 2.92, "r²SCAN_gap_with_the_coupling_eV": 2.9, "valence_top_at": "Γ", "conduction_bottom_at": "zone-boundary point k = (0, 0, 1)", "valence_split_off_energy_eV": 0.089, "valence_spin_splitting_meV": 0, "valence_spin_splitting_coefficient_α_eV_Å": 0, "conduction_spin_splitting_meV": 0, "conduction_spin_splitting_coefficient_α_eV_Å": 0}, "structure": {"cell": {"a": 3.95, "b": 5.636, "c": 19.79}, "sites": [["Ca", "4i", 0, 0, 0.1969], ["Ca", "4i", 0, 0, 0.4019], ["Mg", "2a", 0, 0, 0], ["S", "2d", 0.5, 0, 0.5], ["S", "4j", 0.5, 0, 0.0919], ["S", "4j", 0.5, 0, 0.2992]], "relaxed_in": "r²SCAN", "starting_structure": "a calculated one from the Alexandria database"}, "ground_state": {"method": "r²SCAN", "program": "dft", "energy_above_hull_meV_per_atom": 28, "magnetic_order": "none"}, "notes_on_the_results": {"notes": ["Without the coupling, the valence edge at Γ has three levels within 35 meV. With it, the second pair of levels there lies 23 meV lower than the first, and the third 104 meV lower. That fits one threefold level which the crystal field has split, with a split-off energy of 89 meV, though the levels' orbitals weren't examined.", "Without the coupling, the conduction edge isn't a threefold level that lies clear of the other bands, so it gets no split-off energy."]}, "run_times": {"this_property": ["r²SCAN+SOC single point with band energies (10 atoms, 40 k-points, with a search for the band edges over many further k-points): 13 s on 16 vCPUs (AMD EPYC)."]}}